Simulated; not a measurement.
{"formula": "SrFe2(SO3)4", "space_group": "P2/m", "property": "refractive index and optical absorption", "method": {"name": "r²SCAN+U by independent particles, moved to HSE06's gap, without excitons, local fields, phonons or spin–orbit coupling", "program": "dft", "known_error": "We have no test on magnets, and in our tests on 54 other crystals with direct gaps over 1.2 eV, it missed the refractive index measured below the gap by 3% on average."}, "notes": ["In a magnet one shift for all transitions is crude, and those within an ion's own shell, which colour many such crystals, are missing.", "The onsets share the error of HSE06's gap. In our tests on 44 magnetic insulators of 3d metals, HSE06 missed the measured gap, mostly an edge of absorption, by 0.7 eV on average, and was usually too wide.", "The remaining notes are on the crystal's structure and ground state.", "In our tests on oxides, the gap in r²SCAN with a U missed measured ones by 0.5 eV on average, and was about as often too wide as too narrow.", "r²SCAN+U can choose the wrong magnetic order, or give one to a crystal that really has none."], "structure": {"cell": {"a": 7.029, "b": 5.217, "c": 7.137, "beta": 91.8}, "sites": [["Sr", "1a", 0, 0, 0], ["Fe", "1c", 0, 0, 0.5], ["Fe", "1e", 0.5, 0.5, 0], ["S", "2m", 0.3942, 0, 0.7779], ["S", "2n", 0.2012, 0.5, 0.3702], ["O", "2m", 0.2664, 0, 0.6024], ["O", "2n", 0.3671, 0.5, 0.2411], ["O", "4o", 0.077, 0.2665, 0.3049], ["O", "4o", 0.3193, 0.2274, 0.8967]], "relaxed_in": "r²SCAN+U (U = 2.5 eV on Fe)", "starting_structure": "a calculated one from the Open Quantum Materials Database"}, "values": {"refractive_index_at_long_wavelengths": 1.86, "electronic_permittivity": 3.46, "refractive_index_at_589_nm": 1.94, "refractive_index_at_589_nm_by_polarisation": {"at 45° from a": 1.91, "at 43° from c": 1.94, "at 6° from b": 1.96}, "birefringence_at_long_wavelengths": 0.049, "birefringence_at_589_nm": 0.046, "abbe_number": 12, "onset_of_direct_absorption_at_1_per_μm_eV": 2.94, "onset_above_band_gap_eV": 0.07, "onset_of_direct_absorption_at_10_per_μm_eV": 3.36, "direct_absorption_at_589_nm_per_μm": 0, "efficiency_of_an_ideal_solar_cell_0.5_μm_thick_by_direct_absorption_percent": 5.2}, "ground_state": {"method": "r²SCAN+U", "program": "dft", "energy_above_hull_meV_per_atom": 158, "magnetic_order": "antiferromagnetic"}, "notes_on_the_results": {"notes": ["Every transition is moved up by 0.91 eV, which makes the least direct gap 2.90 eV, as in HSE06. The band gap in HSE06 is 2.88 eV, and without phonons nothing is absorbed between the two.", "The transition across r²SCAN+U's least direct gap is weak: its Kane energy 2|p|²/m is 0.02 eV, as a mean over polarisations. No transition at that point up to 3.0 eV higher has a mean Kane energy of 1 eV.", "Some polarisation reaches 1 per μm at 2.91 eV, and at 2.99 eV all of them do, a spread of 0.08 eV. The first polarisation lies at 29° from a and the last at 37° from b, 77° apart.", "Up to 10 eV, the mean ε₂, smoothed by 0.1 eV, has 5 peaks, of which the lowest in energy and the most prominent are 1.1 at 3.4 eV, 4.2 at 4.2 eV, 2.0 at 6.0 eV and 3.0 at 8.2 eV.", "Sunlight (AM1.5G) offers 2.6 mA/cm² above the band gap of 2.88 eV, of which a film 500 nm thick on a mirror, with no reflection at its front, absorbs 2.2. With only the radiative loss of a perfect absorber with that gap, a film's efficiency would be 5.2%."]}, "run_times": {"this_property": ["HSE06 single point with band energies (38 atoms, 18 k-points, bands at 7 k-points, spin-polarised): 83 s on 32 vCPUs (AMD EPYC).", "r²SCAN+U single point with independent-particle optics (38 atoms, 84 k-points, 281 bands, k·p interpolation between the k-points, spin-polarised): 7.2 min on 16 vCPUs (Intel Xeon).", "r²SCAN+U single point with independent-particle optics (38 atoms, 84 k-points, 1 k-point for the optics, 84 empty bands, spin-polarised): 84 s on 16 vCPUs (AMD EPYC).", "Together these used 3.0 vCPU-hours."]}}